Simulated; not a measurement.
{"material": "WSeS on WSSe", "family": "stacked monolayers of transition-metal dichalcogenides", "design": {"first": "WSSe", "second": "WSeS"}, "what": "The band offsets of one monolayer on another. The barrier for an electron is the second sheet's conduction edge less the first's, and for a hole the first's valence edge less the second's. Where a sheet's two faces are of different elements, the one named last faces the other sheet. A polar sheet's free structure may be given either way up. No sheet's stability was tested. Structures are Cartesian, in Å.", "method": "Each free sheet is relaxed in r²SCAN+rVV10 within its structure type, after a rough relaxation in PBEsol. Its band edges against the vacuum are HSE06's, with r²SCAN's shift by spin–orbit coupling. A slightly strained common cell, relaxed in r²SCAN+rVV10, adds the dipole that joining makes. It stands for a twisted or incommensurate stack, on which the spacing and binding depend. The sheets' mixing of states and screening of each other are left out, as are excitons, and an alloy is one ordered cell. All is in VASP, without spin polarisation.", "check_against_measurements": {"summary": "Five measured barriers for electrons, all between dichalcogenides of Mo, W or Pt, were missed by 0.07 eV on average, and the difference between two that share a sheet by 0.13 eV, against 0.29 for predicting no change. Three are differences of excitons' energies that neglect their binding, so are probably too small (Baranowski 2017, Catanzaro 2023, Zhao 2024), one is converted from a valence offset (Li 2021, with Goryca 2019's gaps), and the only one from tunnelling spectra was missed by 0.26 eV (Zhang 2025). No polar sheet, no sheet of Zr, Hf or Pd, and no gap or binding energy was checked.", "properties": {"barrier for electrons": {"bar": "missed, with only five measured junctions and four independent changes, where it asks for six of each (their error in a change was 0.13 eV, against 0.29 for predicting none)", "least_change_taken_as_resolved": "0.3 eV"}}, "failed": {"barrier for holes": "an error in a change of 1.12 eV, against a bar of 0.35 and 1.07 for predicting no change, mostly through three doubtful measurements among nine"}}, "first": {"name": "WSSe", "formula": "WSeS", "structure_type": "trigonal prisms, like MoS₂", "edges_against_the_facing_vacuum_eV": {"r2SCAN": {"valence": -5.272, "conduction": -3.432}, "HSE06": {"valence": -5.459, "conduction": -3.272}, "HSE06_with_spin_orbit_shift": {"valence": -5.229, "conduction": -3.325}}, "edges_in_this_cell's_zone": ["K", "K"], "gap_eV": 1.904, "least_direct_gap_eV": 1.904, "vacuum_rise_from_far_to_facing_side_eV": -0.709, "before_relaxing": {"symbols": ["S", "W", "Se"], "cell": [[3.1702, 0.0, 0.0], [-1.5851, 2.745474, 0.0], [0.0, 0.0, 17.387262]], "positions": [[0.0, 1.830316, 7.0], [0.0, 0.0, 8.583144], [0.0, 1.830316, 10.387262]]}, "relaxed": {"symbols": ["S", "W", "Se"], "cell": [[3.237731, 0.0, 0.0], [-1.618866, 2.803957, 0.0], [0.0, 0.0, 17.230382]], "positions": [[-0.0, 1.869305, 7.0], [-0.0, 0.0, 8.529773], [-0.0, 1.869305, 10.230382]]}}, "second": {"name": "WSeS", "formula": "WSeS", "structure_type": "trigonal prisms, like MoS₂", "edges_against_the_facing_vacuum_eV": {"r2SCAN": {"valence": -5.966, "conduction": -4.127}, "HSE06": {"valence": -6.168, "conduction": -3.981}, "HSE06_with_spin_orbit_shift": {"valence": -5.938, "conduction": -4.034}}, "edges_in_this_cell's_zone": ["K", "K"], "gap_eV": 1.904, "least_direct_gap_eV": 1.904, "vacuum_rise_from_far_to_facing_side_eV": 0.709, "before_relaxing": {"symbols": ["S", "W", "Se"], "cell": [[3.1702, 0.0, 0.0], [-1.5851, 2.745474, 0.0], [0.0, 0.0, 17.387262]], "positions": [[0.0, 1.830316, 7.0], [0.0, 0.0, 8.583144], [0.0, 1.830316, 10.387262]]}, "relaxed": {"symbols": ["S", "W", "Se"], "cell": [[3.237731, 0.0, 0.0], [-1.618866, 2.803957, 0.0], [0.0, 0.0, 17.230382]], "positions": [[-0.0, 1.869305, 7.0], [-0.0, 0.0, 8.529773], [-0.0, 1.869305, 10.230382]]}}, "alignment": "type II, with electrons in WSeS and holes in WSSe, 1.24 eV apart", "barriers_from_first_into_second_eV": {"electron": -0.659, "hole": 0.659}, "stack": {"principal_strains": [[0.0, -0.0], [0.0, -0.0]], "spacing_A": 3.514, "rigid_binding_meV_per_A2": 17.81, "rise_of_second_sheet_by_the_dipole_eV": 0.05, "before_relaxing": {"symbols": ["S", "W", "Se", "S", "W", "Se", "S", "W", "Se", "S", "W", "Se", "S", "W", "Se", "S", "W", "Se", "S", "W", "Se", "S", "W", "Se", "S", "W", "Se", "S", "W", "Se", "S", "W", "Se", "S", "W", "Se", "S", "W", "Se", "S", "W", "Se"], "cell": [[8.56623, 0.0, 0.0], [-4.283115, 7.418574, 0.0], [0.0, 0.0, 23.799764]], "positions": [[3.671241, 0.706531, 7.0], [5.506862, 1.059796, 8.529773], [3.671241, 0.706531, 10.230382], [3.059367, 3.88592, 7.0], [4.894988, 4.239185, 8.529773], [3.059367, 3.88592, 10.230382], [0.611873, 1.766327, 7.0], [2.447494, 2.119593, 8.529773], [0.611873, 1.766327, 10.230382], [2.447494, 7.065309, 7.0], [0.0, 0.0, 8.529773], [2.447494, 7.065309, 10.230382], [-0.0, 4.945716, 7.0], [1.835621, 5.298981, 8.529773], [-0.0, 4.945716, 10.230382], [6.118735, 2.826124, 7.0], [-0.611874, 3.179389, 8.529773], [6.118735, 2.826124, 10.230382], [-3.059368, 6.005512, 7.0], [-1.223747, 6.358778, 8.529773], [-3.059368, 6.005512, 10.230382], [5.204988, 0.876531, 13.569382], [6.428736, 2.289593, 15.099155], [5.204988, 0.876531, 16.799764], [2.757494, 2.996123, 13.569382], [3.981241, 4.409185, 15.099155], [2.757494, 2.996123, 16.799764], [-2.137495, 7.235308, 13.569382], [3.369368, 1.229796, 15.099155], [-2.137495, 7.235308, 16.799764], [0.31, 5.115716, 13.569382], [1.533747, 6.528778, 15.099155], [0.31, 5.115716, 16.799764], [-0.301874, 1.936327, 13.569382], [0.921874, 3.349389, 15.099155], [-0.301874, 1.936327, 16.799764], [3.369367, 6.175512, 13.569382], [0.31, 0.17, 15.099155], [3.369367, 6.175512, 16.799764], [5.816862, 4.05592, 13.569382], [-1.525621, 5.468981, 15.099155], [5.816862, 4.05592, 16.799764]]}, "relaxed": {"symbols": ["S", "W", "Se", "S", "W", "Se", "S", "W", "Se", "S", "W", "Se", "S", "W", "Se", "S", "W", "Se", "S", "W", "Se", "S", "W", "Se", "S", "W", "Se", "S", "W", "Se", "S", "W", "Se", "S", "W", "Se", "S", "W", "Se", "S", "W", "Se"], "cell": [[8.56623, 0.0, 0.0], [-4.283115, 7.418574, 0.0], [0.0, 0.0, 23.976421]], "positions": [[3.671333, 0.707036, 7.000075], [5.506898, 1.059866, 8.529647], [3.671281, 0.706876, 10.232734], [3.059738, 3.885605, 7.000011], [4.894935, 4.239272, 8.529769], [3.059861, 3.8869, 10.23121], [0.611751, 1.765814, 7.0], [2.447602, 2.119605, 8.529679], [0.613242, 1.766294, 10.231067], [2.448018, 7.065403, 7.000047], [4.6e-05, -5e-05, 8.529715], [2.446574, 7.066076, 10.232142], [-2e-06, 4.94571, 7.00037], [1.835468, 5.299198, 8.529653], [-0.000793, 4.945283, 10.229541], [6.118289, 2.826012, 7.000067], [-0.611575, 3.179304, 8.529603], [6.1188, 2.825029, 10.232343], [-3.059737, 6.005903, 7.000035], [-1.223984, 6.358573, 8.529745], [-3.05958, 6.005023, 10.23249], [5.205229, 0.8772, 13.744113], [6.428772, 2.289653, 15.275694], [5.205038, 0.8765, 16.976336], [2.757186, 2.994248, 13.745925], [3.981247, 4.409087, 15.275363], [2.757374, 2.996217, 16.976376], [-2.137135, 7.235725, 13.744727], [3.36946, 1.229744, 15.275305], [-2.137611, 7.23531, 16.976421], [0.310763, 5.116004, 13.748029], [1.533867, 6.528708, 15.275445], [0.310163, 5.115691, 16.976253], [-0.303191, 1.936834, 13.746206], [0.921848, 3.349483, 15.275335], [-0.301921, 1.936296, 16.976395], [3.369525, 6.174765, 13.744504], [0.310121, 0.169984, 15.274961], [3.369296, 6.175461, 16.976116], [5.816454, 4.056568, 13.745118], [-1.52535, 5.469051, 15.275326], [5.816758, 4.055935, 16.976359]]}}, "run_times": ["r²SCAN+rVV10 relaxation of a free sheet in VASP, on 10×10 k-points (3 atoms): 328 s on 16 vCPUs (Intel Xeon).", "r²SCAN and HSE06 bands of a free sheet in VASP, on 18×18 k-points (3 atoms): 591 s on 16 vCPUs (AMD EPYC).", "r²SCAN bands of a free sheet with spin–orbit coupling in VASP, on 36×36 k-points (3 atoms): 524 s on 16 vCPUs (AMD EPYC).", "r²SCAN+rVV10 search for the stack's spacing in VASP, on 3×3 k-points (42 atoms): 1,730 s on 16 vCPUs (AMD EPYC).", "r²SCAN+rVV10 relaxation of the stack in VASP, on 3×3 k-points (42 atoms): 1,511 s on 16 vCPUs (AMD EPYC).", "r²SCAN+rVV10 energy and dipole of the stack in VASP, on 3×3 k-points (42 atoms): 550 s on 16 vCPUs (AMD EPYC).", "r²SCAN+rVV10 energy and dipole of the stack's lower sheet in VASP, on 3×3 k-points (21 atoms): 408 s on 16 vCPUs (AMD EPYC).", "r²SCAN+rVV10 energy and dipole of the stack's upper sheet in VASP, on 3×3 k-points (21 atoms): 400 s on 16 vCPUs (AMD EPYC)."]}